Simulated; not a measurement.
{"formula": "YIrAl4Si2", "space_group": "P4/mmm", "property": "relaxed structure and formation energy", "method": {"name": "r²SCAN", "program": "dft", "known_error": "On alloys and other crystals with few anions or none in our tests, it missed measured formation enthalpies by 0.05 eV per atom and volumes by 1.5% on average. Its competing phases and elements may have used any of our builds. Put on one zero, their energies agreed within 0.13 meV per atom in nine of ten, but about one magnetic run in fifty ended in another state."}, "notes": ["A learned potential took the relaxation's first steps, and DFT finished it. No distortion of lower symmetry was looked for, except any that an order of spins or orbitals brings, so the crystal may be unstable against one.", "The values with spin–orbit coupling rest on a further run, with no atom moved. All the others leave it out.", "The hull is built from a list of measured and predicted phases of these elements, in the same method. Most of those were relaxed by a learned potential and then loosely by DFT, which in a few left the potential's cell as it was.", "In our tests the cohesive energies of 22 transition metals missed by 0.4 eV per atom on average, and a compound carries its elements' errors in proportion.", "The states at the Fermi level are averaged over about 0.1 eV.", "The formation energy is relative to hcp Y (ferromagnetic in r²SCAN, unlike the real metal; the moments lower that metal by about 40 meV per Y atom), fcc Ir, fcc Al and diamond Si.", "Our list of phases has no other structure of this formula, so none was compared."], "structure": {"cell": {"a": 4.169, "c": 8.133}, "sites": [["Y", "1a", 0, 0, 0], ["Ir", "1b", 0, 0, 0.5], ["Al", "4i", 0, 0.5, 0.3325], ["Si", "2h", 0.5, 0.5, 0.141]], "relaxed_in": "r²SCAN", "before_relaxation": {"source": "a guess, made by putting other elements into another crystal's structure, and relaxing or resizing it with learned potentials", "space_group": "P4/mmm", "cell": {"a": 4.166, "c": 8.096}, "sites": [["Y", "1a", 0, 0, 0], ["Ir", "1b", 0, 0, 0.5], ["Al", "4i", 0, 0.5, 0.3319], ["Si", "2h", 0.5, 0.5, 0.1417]]}}, "values": {"formation_energy_eV_per_atom": -0.61, "energy_above_hull_meV_per_atom": 26, "cohesive_energy_eV_per_atom": 4.98, "band_gap_eV": 0.0, "states_at_fermi_level_per_eV_per_atom": 0.27, "unenhanced_sommerfeld_coefficient_mJ_per_K2_per_mol_of_atoms": 0.64, "density_g_per_cm3": 5.23, "volume_Å3_per_atom": 17.67, "magnetic_order": "none", "formation_energy_with_spin_orbit_eV_per_atom": -0.609, "band_gap_with_spin_orbit_eV": 0.0, "states_at_fermi_level_with_spin_orbit_per_eV_per_atom": 0.25, "dimensions_of_bonding": 3, "is_polar": false, "nearest_neighbours_Å": {"Si–Si": 2.29, "Ir–Al": 2.49, "Y–Si": 3.16}, "neighbours": {"Y": "8 Si at 3.16 Å and 8 Al at 3.41 Å", "Ir": "8 Al at 2.49 Å [cube]", "Al": "2 Ir at 2.49 Å, 2 Si at 2.60 Å, 5 Al (1 at 2.72 and 4 at 2.95 Å) and 2 Y at 3.41 Å", "Si": "1 Si at 2.29 Å, 4 Al at 2.60 Å and 4 Y at 3.16 Å"}, "lowest_mixture_of_other_formulas": [{"formula": "Y2Ir3Al9", "space_group": "Cmcm", "share_of_atoms": 0.583, "formation_energy_eV_per_atom": -0.941, "structure_is_from": "the Materials Project"}, {"formula": "YAl2Si2", "space_group": "P-3m1", "share_of_atoms": 0.208, "formation_energy_eV_per_atom": -0.414, "structure_is_from": "the Materials Project"}, {"formula": "Si", "share_of_atoms": 0.167}, {"formula": "Al", "share_of_atoms": 0.042}], "energy_above_that_mixture_meV_per_atom": 26}, "notes_on_the_results": {"notes": ["The relaxed crystal is itself among the listed phases, one built by analogy with a form of CeIrAl₄Si₂.", "No moments survive from a start with parallel spins.", "Its electrons could fill whole bands, but these overlap the next by at least 0.90 eV."]}, "run_times": {"relaxation_and_ground_state": ["The learned potential PET-MAD, first guess at the structure, which DFT may not use (8 atoms): 14 s on 4 vCPUs (AMD EPYC).", "r²SCAN single point, 4 runs (8 atoms): from 6 s (216 k-points, light settings) to 10 s (216 k-points, spin-polarised, light settings) on 4 vCPUs (AMD EPYC), summing to 33 s.", "r²SCAN relaxation (8 atoms, 294 k-points, 6 steps): 15 s on 4 vCPUs (AMD EPYC).", "r²SCAN relaxation (8 atoms, 576 k-points, 5 steps): 6 s on 16 vCPUs (AMD EPYC).", "r²SCAN single point with band energies (8 atoms, 294 k-points, bands at 160 k-points): 11 s on 4 vCPUs (AMD EPYC).", "r²SCAN single point with density of states (8 atoms, 128 k-points, 1,024-point k-mesh for the density of states): 11 s on 4 vCPUs (AMD EPYC).", "r²SCAN+SOC single point with density of states (8 atoms, 128 k-points, 1,024-point k-mesh for the density of states): 10 s on 16 vCPUs (AMD EPYC).", "Together these used 9.9 vCPU-minutes."]}}